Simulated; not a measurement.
{"formula": "CuFeF6", "space_group": "R-3", "property": "shifts of the vibrations at Γ with pressure", "method": {"name": "harmonic modes at Γ, from force constants by displacements in r²SCAN+U, in cells with 2% less and more volume, with the shape and atoms relaxed, in the same magnetic order", "program": "The DFT code, with our own scripts for the modes and their slopes", "known_error": "We haven't tested a magnet's slopes against measurement, but in 14 insulators without moments, half of 62 measured slopes, all under 10 cm⁻¹ per GPa, were met within 0.4."}, "notes": ["A Grüneisen parameter is −d ln ν/d ln V, and a slope is that times the frequency over the bulk modulus, both at zero pressure and 0 K.", "In our tests, two codes' Grüneisen parameters differed by up to 0.15 for lines above 170 cm⁻¹, and mostly by up to 0.4 for those from 90 to 150, and none under 90 was compared. For a line near 90 cm⁻¹ that pressure softens fast, they were −5.9 and −4.4.", "Polar modes are taken at their transverse frequencies.", "The remaining notes are on the crystal's structure and ground state.", "r²SCAN+U can choose the wrong magnetic order, or give one to a crystal that really has none."], "caution": "The crystal's structure or ground state is in some doubt; see the notes after the results.", "values": {"highest_mode_slope_cm-1_per_GPa": 1.2, "highest_mode_gruneisen_parameter": 0.06, "least_gruneisen_parameter_of_modes_from_50_cm-1": -0.16, "modes": [{"frequency_cm-1": 129, "symmetry": "Eg", "allowed_in": "Raman", "gruneisen_parameter": 4.0, "slope_cm-1_per_GPa": 18.2, "kinetic_energy_and_motion": "F 100%"}, {"frequency_cm-1": 189, "symmetry": "Eu", "allowed_in": "infrared", "gruneisen_parameter": 0.19, "slope_cm-1_per_GPa": 1.2, "kinetic_energy_and_motion": "F 96%"}, {"frequency_cm-1": 211, "symmetry": "Ag", "allowed_in": "Raman", "gruneisen_parameter": 3.25, "slope_cm-1_per_GPa": 23.9, "kinetic_energy_and_motion": "F 100%"}, {"frequency_cm-1": 213, "symmetry": "Au", "allowed_in": "infrared", "gruneisen_parameter": 0.57, "slope_cm-1_per_GPa": 4.3, "kinetic_energy_and_motion": "F 77%, Fe 20%"}, {"frequency_cm-1": 236, "symmetry": "Eu", "allowed_in": "infrared", "gruneisen_parameter": -0.16, "slope_cm-1_per_GPa": -1.3, "kinetic_energy_and_motion": "F 45%, Fe 33%, Cu 22%"}, {"frequency_cm-1": 241, "symmetry": "Au", "allowed_in": "infrared", "gruneisen_parameter": 0.28, "slope_cm-1_per_GPa": 2.4, "kinetic_energy_and_motion": "F 71%, Cu 18%"}, {"frequency_cm-1": 280, "symmetry": "Ag", "allowed_in": "Raman", "gruneisen_parameter": 0.72, "slope_cm-1_per_GPa": 7.0, "kinetic_energy_and_motion": "F 100%"}, {"frequency_cm-1": 305, "symmetry": "Eg", "allowed_in": "Raman", "gruneisen_parameter": 0.81, "slope_cm-1_per_GPa": 8.6, "kinetic_energy_and_motion": "F 100%"}, {"frequency_cm-1": 375, "symmetry": "Eu", "allowed_in": "infrared", "gruneisen_parameter": 0.56, "slope_cm-1_per_GPa": 7.4, "kinetic_energy_and_motion": "Cu 40%, Fe 34%, F 26%"}, {"frequency_cm-1": 380, "symmetry": "Au", "allowed_in": "infrared", "gruneisen_parameter": 0.83, "slope_cm-1_per_GPa": 11.1, "kinetic_energy_and_motion": "Cu 40%, Fe 39%, F 20%"}, {"frequency_cm-1": 452, "symmetry": "Eg", "allowed_in": "Raman", "gruneisen_parameter": 0.25, "slope_cm-1_per_GPa": 3.9, "kinetic_energy_and_motion": "F 100%; stretches Cu–F and Fe–F"}, {"frequency_cm-1": 516, "symmetry": "Au", "allowed_in": "infrared", "gruneisen_parameter": 0.18, "slope_cm-1_per_GPa": 3.3, "kinetic_energy_and_motion": "F 83%; stretches Cu–F and Fe–F"}, {"frequency_cm-1": 525, "symmetry": "Eu", "allowed_in": "infrared", "gruneisen_parameter": 0.2, "slope_cm-1_per_GPa": 3.7, "kinetic_energy_and_motion": "F 85%; stretches Cu–F and Fe–F"}, {"frequency_cm-1": 581, "symmetry": "Ag", "allowed_in": "Raman", "gruneisen_parameter": 0.06, "slope_cm-1_per_GPa": 1.2, "kinetic_energy_and_motion": "F 100%; stretches Cu–F and Fe–F"}], "bulk_modulus_GPa": 29, "percent_change_of_axes_for_1_percent_of_volume": {"a": 0.52, "c": -0.04}}, "structure": {"cell": {"a": 4.998, "c": 13.205}, "sites": [["Cu", "3a", 0, 0, 0], ["Fe", "3b", 0, 0, 0.5], ["F", "18f", 0.0036, 0.3873, 0.7494]], "relaxed_in": "r²SCAN+U (U = 2.5 eV on Fe)", "starting_structure": "a calculated one from the Alexandria database"}, "ground_state": {"method": "r²SCAN+U", "program": "dft", "energy_above_hull_meV_per_atom": 0, "magnetic_order": "ferrimagnetic"}, "notes_on_the_results": {"notes": ["A separate calculation of its harmonic spectrum, by frozen waves, found no imaginary mode at its own wavevectors.", "The remaining notes are on the crystal's structure and ground state.", "The crystal has moments on Cu, which has no U, and in our tests on such compounds the gap in r²SCAN+U was typically a third of HSE06's."]}, "run_times": {"this_property": ["r²SCAN+U relaxation in a fixed cell, 5 runs (8 atoms, 432 k-points, spin-polarised): from 7 s (1 step) to 15 s (4 steps) on 16 vCPUs (AMD EPYC), summing to 58 s.", "r²SCAN+U finite-difference Γ-point phonons with their ground state, 3 runs (8 atoms, 196 k-points, spin-polarised): 65 to 99 s each on 16 vCPUs (Intel Xeon), summing to 4.0 min.", "Together these used 79 vCPU-minutes."]}}